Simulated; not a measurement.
{"formula": "BaNiCl5", "space_group": "Immm", "property": "magnetic ground state among collinear orders", "method": {"name": "r²SCAN+U+rVV10 (U = 2.4 eV on Ni)", "program": "dft", "known_error": "On oxides and halides with a U in our tests, it told rightly whether a magnet has a net moment or is an antiferromagnet in 158 of 184, missed measured ordered moments by 0.3 μB on average, and gave an order to 10 of 11 that really have none. Its competing phases and elements may have used any of our builds. Put on one zero, their energies agreed within 0.13 meV per atom in nine of ten, but about one magnetic run in fifty ended in another state."}, "notes": ["The moments are spins alone, and a site's is that within a sphere whose radius is about 0.4 of its atom's shortest bond.", "A label such as Cl2 counts that element's sites, in the structure's order.", "In our tests on five chlorides and bromides, the gap in r²SCAN with a U was up to 1.5 eV too narrow."], "caution": "Some of these results are doubtful; see the notes after them.", "structure": {"cell": {"a": 5.007, "b": 6.455, "c": 10.525}, "sites": [["Ba", "2a", 0, 0, 0], ["Ni", "2c", 0.5, 0.5, 0], ["Cl", "2d", 0.5, 0, 0.5], ["Cl", "8l", 0, 0.2474, 0.3538]], "relaxed_in": "r²SCAN+U+rVV10 (U = 2.4 eV on Ni)", "starting_structure": "a calculated one from the Alexandria database"}, "values": {"magnetic_order": "antiferromagnetic", "kind_of_order_is_decided_in_this_method": true, "net_moment_μB_per_formula_unit": 0.0, "site_moments_μB": {"Ni": [1.09, -1.09], "Cl2": [0.05, -0.05]}, "list_of_orders": [{"order": "the ground state's order (spins opposed in all of the Ni–Ni pairs at 5.11 Å, none at 6.44 Å and half at 6.59 Å)", "energy_meV_per_magnetic_atom": -77}, {"order": "spins opposed in all of the Ni–Ni pairs at 5.11 Å, all at 6.44 Å and half at 6.59 Å", "energy_meV_per_magnetic_atom": -75}, {"order": "parallel spins", "energy_meV_per_magnetic_atom": 0}, {"order": "spins opposed in none of the Ni–Ni pairs at 5.11 Å, none at 6.44 Å and all at 6.59 Å", "energy_meV_per_magnetic_atom": 1.7}]}, "ground_state": {"method": "r²SCAN+U+rVV10", "program": "dft", "energy_above_hull_meV_per_atom": 115}, "notes_on_the_results": {"notes": ["By their coarse meshes of k-points, the list's energies can be several meV off.", "Spins are opposed in all of the Ni–Ni pairs at 5.01 Å and in none at 6.46 Å. The spins form alternating (101) layers, 4.5 Å apart. The pairs that Cl bridges at over 140° are Ni–Cl–Ni at 5.01 Å (180°), all opposed.", "This is the lowest state found from ten collinear starts. The list's distances and energies, per Ni, are from rougher runs with fewer k-points, on the structure relaxed from parallel spins. With the two compared states relaxed and with the full k-points, this state lies 83 meV per Ni below parallel spins. The list leaves out further states, from +2.3 up.", "The electrons with a U may settle in several states, and this is the lowest that a search found in this cell."]}}